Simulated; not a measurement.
{"formula": "CaCoGa", "space_group": "P4/nmm", "property": "electric field gradients and quadrupole couplings", "method": {"name": "r²SCAN", "program": "dft", "known_error": "In our tests on 74 crystals, none a known magnet or with a U, 83 quadrupole couplings lay typically 10% from the measured ones, but small ones can be far off, and in four salts with nearly degenerate d orbitals Fe's Mössbauer splittings were mostly 1.6 to 3 times too large."}, "notes": ["The gradients are for atoms at rest. Vzz is the tensor's principal value of largest size. A coupling is the size of eQVzz/h, for the isotope's tabulated quadrupole moment Q (Stone, IAEA, INDC(NDS)-0833, 2021).", "The gradients are those of the magnetic state, whose order, uneven filling of the orbitals or slight distortion can give a site a gradient or an asymmetry that the structure's symmetry forbids. Where it makes a site's atoms differ, the largest is given. An NQR line leaves out the hyperfine field of that order, which would split it.", "The remaining notes are on the crystal's structure and ground state.", "r²SCAN puts the magnetic metals Cr, Fe and Co too low in energy beside many of their compounds, so one that has been made can seem unstable, most of all where that element is among its competing phases.", "r²SCAN can give a metal moments that are too large, or that the real one lacks, and can choose the wrong order."], "caution": "Some of these results are doubtful; see the notes after them.", "structure": {"origin_choice": 2, "cell": {"a": 4.295, "c": 6.547}, "sites": [["Ca", "2c", 0.25, 0.25, 0.3182], ["Co", "2a", 0.75, 0.25, 0], ["Ga", "2c", 0.25, 0.25, 0.8243]], "relaxed_in": "r²SCAN", "starting_structure": "a calculated one from the Alexandria database"}, "values": {"sites": {"Ca": {"Vzz_1e21_V_per_m2": -0.02}, "Co": {"Vzz_1e21_V_per_m2": 3.73, "asymmetry": 0.0, "isotope": "59Co", "quadrupole_coupling_size_MHz": 37.9, "highest_NQR_line_MHz": 8.12}, "Ga": {"Vzz_1e21_V_per_m2": 2.74, "asymmetry": 0.0, "Vzz_axis": "along c", "isotope": "69Ga", "quadrupole_coupling_size_MHz": 11.3, "highest_NQR_line_MHz": 5.66}}}, "ground_state": {"method": "r²SCAN", "program": "dft", "energy_above_hull_meV_per_atom": 75, "magnetic_order": "antiferromagnetic"}, "notes_on_the_results": {"notes": ["By Löwdin's projections, Ga's p orbital along the axis of Vzz holds 0.96 electrons, and the two across it 0.93 each on average. These counts move charge from anions to cations, so they compare only between sites with like neighbours, and to about 0.03 electron. In our tests an imbalance of under 0.2 electron followed the gradient poorly.", "At Ca and Co, a coarser mesh of k-points may change the gradient by up to a quarter, or by 0.04 × 10²¹ V/m² where it is small.", "At Ca the asymmetry comes out as 0.00, and 43Ca's coupling and highest NQR line as 0.022 and 0.005 MHz. Only Vzz is given as a value, and it shows only that the gradient is near zero, since in a metal so small a one may be mostly the k-mesh's noise."]}, "run_times": {"this_property": ["r²SCAN single point with electric field gradients, 2 runs (12 atoms, spin-polarised): 20 s (384 k-points) and 33 s (768 k-points) on 16 vCPUs (AMD EPYC).", "r²SCAN single point (12 atoms, 392 k-points, spin-polarised): 26 s on 16 vCPUs (AMD EPYC).", "Together these used 21 vCPU-minutes."]}}